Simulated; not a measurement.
{"formula": "Au5Si2Bi2", "space_group": "P-1", "property": "plasma frequency and Fermi velocity", "method": {"name": "r²SCAN", "program": "The DFT code and BoltzTraP2 26.3.1", "known_error": "In our tests on 28 metals, its plasma frequencies missed the measured ones by 13% in the median and were mostly too high, most of all in the magnets Fe and FeSn, at 1.7 and 2.6 times the measured."}, "notes": ["BoltzTraP2 interpolated the bands from 1574 irreducible k-points. The sums over the Fermi surface are at 300 K, without spin–orbit coupling. The plasma frequency is Drude's, unscreened. All electrons are taken to have one mean free path λ, which isn't calculated. Correlations that make electrons heavier are left out."], "caution": "The crystal's structure or ground state is in some doubt; see the notes after the results.", "values": {"plasma_frequency_eV": 4.53, "rms_fermi_velocity_1e5_m_per_s": 7.57, "resistivity_times_mean_free_path_1e-16_ohm_m2": 19.3, "lowest_plasma_frequency_eV": 3.63, "highest_plasma_frequency_eV": 5.1, "resistivity_times_mean_free_path_along_best_axis_1e-16_ohm_m2": 16.1, "resistivity_times_mean_free_path_along_worst_axis_1e-16_ohm_m2": 26.4}, "structure": {"cell": {"a": 3.486, "b": 7.405, "c": 8.476, "alpha": 113.85, "beta": 100.89, "gamma": 90.99}, "sites": [["Au", "1a", 0, 0, 0], ["Au", "2i", 0.0646, 0.699, 0.1188], ["Au", "2i", 0.24, 0.7821, 0.481], ["Si", "2i", 0.1591, 0.0515, 0.3125], ["Bi", "2i", 0.4044, 0.5737, 0.7727]], "relaxed_in": "r²SCAN", "starting_structure": "a calculated one from the Alexandria database"}, "ground_state": {"method": "r²SCAN", "program": "dft", "energy_above_hull_meV_per_atom": 92, "magnetic_order": "none"}, "notes_on_the_results": {"notes": ["The plasma frequency is 5.10 eV at 12° from the normal to the bc plane, 4.74 at 14° from the normal to the ac plane and 3.63 at 14° from c, with a root mean square of 4.53. On their own k-mesh, these sums have 0.30 states per eV and atom at the Fermi level.", "The resistivity times λ is 16.1 × 10⁻¹⁶ Ω m² at 13° from the normal to the bc plane, 18.0 at 17° from the normal to the ac plane and 26.4 at 15° from c, with a harmonic mean of 19.3.", "The remaining notes are on the crystal's structure and ground state.", "Started from a learned potential's guess instead, DFT relaxes the crystal into another form, with space group P-1 and 22.38 Å³ per atom, which is 17 meV per atom lower, and which the energy above the hull doesn't count."]}, "run_times": {"this_property": ["r²SCAN single point with band energies, 6 runs (9 atoms, 270 k-points): from 13 s (bands at 211 k-points) to 51 s (bands at 610 k-points) on 16 vCPUs, summing to 2.3 min.", "BoltzTraP2, band interpolation and Boltzmann transport, 3 runs (9 atoms): from 13 s (5 bands, 211 irreducible k-points) to 21 s (6 bands, 1,574 irreducible k-points) on 4 vCPUs (AMD EPYC), summing to 48 s.", "Together these used 39 vCPU-minutes."]}}